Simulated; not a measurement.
{"formula": "CePt", "space_group": "Cmcm", "property": "relaxed structure and ground state", "method": {"name": "PBE", "program": "VASP 6.6.1", "in_general": "The crystal is relaxed with density functional theory in VASP, a plane-wave PAW code, using PBE, a GGA functional, with spin. DFT starts from a learned potential's guess (PET-MAD or PET-OMat) where that lies near the starting structure, and from the starting structure too where the guess goes far. A few collinear magnetic orders are tried wherever a moment survives, and the relaxation keeps the starting symmetry unless such an order lowers it. All this is at 0 K, for perfectly ordered crystals, without zero-point energy, spin–orbit coupling, a Hubbard U or long-range dispersion forces. VASP gives the energies, forces and stresses, and our own optimiser moves the atoms and the cell, with the stress corrected for the finite cutoff."}, "notes": ["Ce's 4f electrons are in the valence. Functionals often place such levels poorly, and we haven't tested PBE on them."], "caution": "Some of these results are doubtful; see the notes after them.", "structure": {"cell": {"a": 3.86, "b": 11.133, "c": 4.412}, "sites": [["Ce", "4c", 0, 0.1366, 0.25], ["Pt", "4c", 0, 0.4055, 0.25]], "relaxed_in": "PBE", "starting_structure": "a measured one from the Crystallography Open Database", "before_relaxation": {"space_group": "Cmcm", "cell": {"a": 3.884, "b": 10.845, "c": 4.516}, "sites": [["Ce", "4c", 0, 0.1362, 0.25], ["Pt", "4c", 0, 0.414, 0.25]]}}, "values": {"volume_Å3_per_atom": 23.7, "density_g_per_cm3": 11.74, "formation_energy_eV_per_atom": -1.068, "band_gap_eV": 0.0, "magnetic_order": "ferromagnetic", "net_spin_moment_μB_per_formula_unit": 0.58, "largest_atomic_spin_moment_μB": 0.52}, "measured": ["Measured at an unlisted temperature: a = 3.884 Å, b = 10.845 Å and c = 4.516 Å (Blanco et al., Journal of Magnetism and Magnetic Materials 108, 51, 1992; COD 1539783). The relaxed volume is 0.3% smaller. In the measured cell, the relaxed fractional coordinates put every atom within 0.10 Å of its measured place. One Pt atom's 2 nearest Pt in the measured crystal lie at a mean of 2.93 Å, and in the relaxed one the same atoms lie at a mean of 3.05 Å. Either the calculation or the measurement may be at fault, since published coordinates are often much less sure than the cell."], "notes_on_the_results": {"notes": ["Relaxed CePt: space group Cmcm, 4 atoms in the primitive cell, 23.70 Å³ per atom, 11.74 g/cm³", "Neighbours: Ce has 7 Pt (4 at 2.97, 1 at 2.99 and 2 at 3.22 Å) and 8 Ce (2 at 3.76, 2 at 3.86 and 4 at 3.87 Å). Pt has 7 Ce (4 at 2.97, 1 at 2.99 and 2 at 3.22 Å) and 2 Pt at 3.05 Å.", "Formation energy: −1.068 eV per atom, from fcc Ce (space group Fm-3m) and fcc Pt (space group Fm-3m).", "Magnetism: undecided, since the lowest states are too close to rank with confidence. One has opposed spins and no net moment, and the results here are for another, which is ferromagnetic, with a net moment of 0.58 μB per formula unit (μ₀M = 0.144 T). The moments within atomic spheres, whose radii are about 0.4 of each atom's shortest bond and so grow with it, are Ce 0.52 μB.", "This is the lowest state found from 11 collinear starts. On the structure relaxed from parallel spins, rougher runs with fewer k-points give the states these energies in meV per Ce, by the share of Ce–Ce pairs that are opposed: parallel, 0; all at 3.76 Å and all at 5.90 Å, +4.4; half at 3.76 Å and all at 5.90 Å (0.4 μB on Ce), +4.9; half at 3.76 Å and none at 5.90 Å (0.4 μB on Ce), +6.8. With the full k-points, and relaxed only where that promised a gain, the best other state lies 2.7 meV per Ce higher. The list leaves out further states, from +8.3 up.", "Band gap (PBE): none, so it is a metal. The density of states at the Fermi level, averaged over about 0.1 eV, is 2.81 per eV per atom. Its spin polarisation is 58%, in favour of the majority spin."]}, "run_times": {"this_calculation": ["VASP, PBE single point, 16 runs: from 26 s (4 atoms, 75 k-points, spin-polarised, light settings) to 9.0 min (8 atoms, 640 k-points, spin-polarised) on 16 vCPUs, summing to 42 min.", "VASP, PBE single point (16 atoms, 90 k-points, spin-polarised, light settings): 14 min on 32 vCPUs (AMD EPYC).", "The learned potential PET-OMat, finite-difference Hessian to precondition DFT's relaxation, 3 runs (4 atoms): 11 to 12 s each on 4 vCPUs (AMD EPYC), summing to 35 s.", "VASP, PBE relaxation, 3 runs (4 atoms, spin-polarised): from 2.6 min (200 k-points, 4 steps) to 5.8 min (1,200 k-points, 2 steps) on 16 vCPUs, summing to 13 min.", "VASP, PBE single point with band energies (4 atoms, 1,280 k-points, bands at 204 k-points, spin-polarised): 4.1 min on 16 vCPUs (Intel Xeon).", "Together these used 23 vCPU-hours."]}}